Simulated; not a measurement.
{"formula": "CrIr4Ga3", "space_group": "P4/mmm", "property": "Bader charges", "method": {"name": "r²SCAN, with Bader's analysis of the density", "program": "our DFT code", "known_error": "In our tests on over 100 crystals, our DFT code's and VASP's mean charges of an element differed by 0.01 e in the median, and by about 0.3 e at most, in perchlorates, where our DFT code's match a calculation with all the electrons."}, "notes": ["Sites are numbered by element in the order of the structure's list, and are given only where an element's atoms differ by 0.05 e or more.", "A Bader charge is not an oxidation state: in a salt it's usually smaller, and in an alloy it also counts how the atoms share the space.", "Our own script averages the atoms' charges, and gives any maximum of the density on a bond between two like atoms of a non-metal or metalloid to those atoms.", "Electrons between the atoms, as in an electride, count as an atom's unless the density has a maximum there.", "The values leave out spin–orbit coupling.", "The remaining notes are on the crystal's structure and ground state.", "r²SCAN puts the magnetic metals Cr, Fe and Co too low in energy beside many of their compounds, so one that has been made can seem unstable, most of all where that element is among its competing phases.", "r²SCAN can give a metal moments that are too large, or that the real one lacks, and can choose the wrong order."], "values": {"mean_charges_e": {"Cr": 1.08, "Ir": -0.91, "Ga": 0.86}, "charges_of_unlike_sites_e": {"Ga1": 0.84, "Ga2": 0.85, "Ga3": 0.89}, "mean_basin_volumes_Å3": {"Cr": 9.1, "Ir": 18.0, "Ga": 9.8}}, "structure": {"cell": {"a": 4.326, "c": 5.912}, "sites": [["Cr", "1a", 0, 0, 0], ["Ir", "4i", 0, 0.5, 0.2516], ["Ga", "1b", 0, 0, 0.5], ["Ga", "1c", 0.5, 0.5, 0], ["Ga", "1d", 0.5, 0.5, 0.5]], "relaxed_in": "r²SCAN", "starting_structure": "a calculated one from the Alexandria database"}, "ground_state": {"method": "r²SCAN", "program": "our DFT code", "energy_above_hull_meV_per_atom": 8, "magnetic_order": "antiferromagnetic"}, "notes_on_the_results": {"notes": ["The remaining notes are on the crystal's structure and ground state.", "The crystal's relaxation began in space group Pmma with 16 atoms in the primitive cell, and ended within 0.03 Å of the higher symmetry of space group P4/mmm."]}, "run_times": {"this_property": ["Our DFT code, r²SCAN single point with Bader charges (32 atoms, 192 k-points, spin-polarised): 94 s on 16 vCPUs (Intel Xeon)."]}}